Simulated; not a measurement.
{"formula": "Ba2PbSbAs", "space_group": "P2_1/m", "property": "Mössbauer parameters", "of": {"nucleus": "121Sb"}, "method": {"name": "r²SCAN+rVV10", "program": "dft", "known_error": "In our tests its isomer shifts missed 16 measured ones by 0.5 mm/s on average, and its quadrupole couplings missed 83 measured ones of various elements, three of them Sb's, by 10% in the median."}, "notes": ["The parameters are for atoms at rest. Velocities are for the γ ray of 37.13 keV. The coupling is eQVzz, for the ground level's tabulated quadrupole moment Q of −543 mb (Stone, IAEA, INDC(NDS)-0833, 2021).", "The isomer shift is against InSb, from the density at the nucleus by a straight line that is fitted to the measured shifts of 16 sites. In our tests that line put InSb itself at +0.47 mm/s, and not at zero. How well it ranks similar crystals hasn't been tested.", "Spin–orbit coupling is left out, which can move the gradients at and beside Pb and Sb. In our tests it moved some heavy elements' by next to nothing, and Bi's in Bi₂Se₃ by over half.", "The remaining notes are on the crystal's structure and ground state.", "Without spin–orbit coupling, the gap in r²SCAN+rVV10 of a compound of Pb, Bi or Po can be far wider than the real one, as it is in PbTe and Bi₂Te₃."], "structure": {"cell": {"a": 7.388, "b": 4.708, "c": 11.663, "beta": 106.28}, "sites": [["Ba", "2e", 0.1755, 0.25, 0.3787], ["Ba", "2e", 0.7745, 0.25, 0.0214], ["Pb", "2e", 0.335, 0.25, 0.7726], ["Sb", "2e", 0.682, 0.25, 0.3867], ["As", "2e", 0.9783, 0.25, 0.8209]], "relaxed_in": "r²SCAN+rVV10", "starting_structure": "a calculated one from the Alexandria database"}, "values": {"sites": {"Sb": {"isomer_shift_mm_per_s": -0.14, "quadrupole_coupling_mm_per_s": 14.33, "Vzz_1e21_V_per_m2": -32.7, "asymmetry": 0.49, "Vzz_axis": "at 88° to its shortest bond (to Pb)"}}}, "ground_state": {"method": "r²SCAN+rVV10", "program": "dft", "energy_above_hull_meV_per_atom": 70, "magnetic_order": "none"}, "notes_on_the_results": {"notes": ["By Löwdin's projections, Sb's valence shell holds 1.60 s and 3.67 p electrons, of which the p orbital along the axis of Vzz holds 1.49 electrons, and the two across it 1.09 each on average. These counts move charge from anions to cations, so they compare only between sites with like neighbours, and to about 0.03 electron. In our tests such counts followed large changes of a gradient, but not always those of about 10%. In a few test crystals an s electron was worth about −19 mm/s of shift, and a p electron +1."]}, "run_times": {"this_property": ["r²SCAN+rVV10 single point with electric field gradients (10 atoms, 100 k-points): 11 s on 16 vCPUs (Intel Xeon).", "r²SCAN+rVV10 single point (10 atoms, 100 k-points): 15 s on 16 vCPUs (Intel Xeon).", "Together these used 6.9 vCPU-minutes."]}}